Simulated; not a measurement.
{"formula": "La3Mg7Pt4", "space_group": "C2/m", "property": "electric field gradients and quadrupole couplings", "method": {"name": "r²SCAN", "program": "dft", "known_error": "These runs use's own PAW data, which differ from the ground state's."}, "notes": ["The gradients are for atoms at rest. Vzz is the tensor's principal value of largest size. A coupling is the size of eQVzz/h, for the isotope's tabulated quadrupole moment Q (Stone, IAEA, INDC(NDS)-0833, 2021). A site's number counts its element's sites in the structure's order.", "Spin–orbit coupling is left out, which can move the gradients at and beside Pt. In our tests it moved some heavy elements' by next to nothing, and Bi's in Bi₂Se₃ by over half."], "caution": "Some of these results are doubtful; see the notes after them.", "structure": {"cell": {"a": 16.433, "b": 4.325, "c": 10.573, "beta": 123.87}, "sites": [["La", "2a", 0, 0, 0], ["La", "4i", 0.3018, 0, 0.2847], ["Mg", "2c", 0, 0, 0.5], ["Mg", "4i", 0.1687, 0, 0.4303], ["Mg", "4i", 0.321, 0, 0.9893], ["Mg", "4i", 0.4869, 0, 0.704], ["Pt", "4i", 0.1103, 0, 0.8205], ["Pt", "4i", 0.3371, 0, 0.7386]], "relaxed_in": "r²SCAN", "starting_structure": "a calculated one from the Alexandria database"}, "values": {"sites": {"La1": {"Vzz_1e21_V_per_m2": -4.75, "asymmetry": 0.4, "isotope": "139La", "quadrupole_coupling_size_MHz": 23.7, "highest_NQR_line_MHz": 4.99}, "La2": {"Vzz_1e21_V_per_m2": 11.6, "asymmetry": 0.44, "isotope": "139La", "quadrupole_coupling_size_MHz": 57.8, "highest_NQR_line_MHz": 12.1}, "Mg1": {"Vzz_1e21_V_per_m2": -2.03, "asymmetry": 0.01, "isotope": "25Mg", "quadrupole_coupling_size_MHz": 9.77, "highest_NQR_line_MHz": 2.93}, "Mg2": {"Vzz_1e21_V_per_m2": 1.33, "asymmetry": 0.05, "isotope": "25Mg", "quadrupole_coupling_size_MHz": 6.38, "highest_NQR_line_MHz": 1.91}, "Mg3": {"Vzz_1e21_V_per_m2": -0.78, "asymmetry": 0.45, "isotope": "25Mg", "quadrupole_coupling_size_MHz": 3.77, "highest_NQR_line_MHz": 1.09}, "Mg4": {"Vzz_1e21_V_per_m2": 1.0, "asymmetry": 0.85, "isotope": "25Mg", "quadrupole_coupling_size_MHz": 4.79, "highest_NQR_line_MHz": 1.3}, "Pt1": {"Vzz_1e21_V_per_m2": 19.8, "asymmetry": 0.56, "Vzz_axis": "at 83° to its shortest bond (to Mg)"}, "Pt2": {"Vzz_1e21_V_per_m2": -20.7, "asymmetry": 0.06, "Vzz_axis": "at 65° to its shortest bond (to Mg)"}}}, "ground_state": {"method": "r²SCAN", "program": "dft", "energy_above_hull_meV_per_atom": 36, "magnetic_order": "none"}, "notes_on_the_results": {"notes": ["By Löwdin's projections in the DFT code, Pt1's d orbitals hold 9.33 electrons, and dxy + dx²−y² − (dxz + dyz)/2 − dz² is +0.03, with z along the axis of Vzz; Pt2's d orbitals hold 9.27 electrons, and dxy + dx²−y² − (dxz + dyz)/2 − dz² is −0.04, with z along the axis of Vzz. These counts move charge from anions to cations, so they compare only between sites with like neighbours, and to about 0.03 electron. A positive imbalance makes Vzz more positive, but uneven p orbitals, which aren't counted, often outweigh it.", "The gradient at Pt1 and Pt2 is what is left of large parts that cancel.", "At La1, La2, Mg1, Mg2, Mg3 and Mg4, a coarser mesh of k-points may change the gradient by up to a quarter, or by 0.04 × 10²¹ V/m² where it is small.", "We haven't compared a gradient at Pt1 and Pt2 with measurement, so the known error doesn't cover it.", "Where the asymmetry is near 1, Vzz's sign and axis say little."]}, "run_times": {"this_property": ["r²SCAN single point with electric field gradients (14 atoms, 648 k-points): 86 s on 16 vCPUs (Intel Xeon).", "r²SCAN single point with electric field gradients on a coarser k-mesh as a check (14 atoms, 288 k-points): 99 s on 4 vCPUs (Intel Xeon).", "r²SCAN single point (14 atoms, 288 k-points): 24 s on 16 vCPUs (AMD EPYC).", "Together these used 36 vCPU-minutes."]}}